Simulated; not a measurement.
{"formula": "InNpCl5", "space_group": "C2/c", "property": "Bader charges", "method": {"name": "r²SCAN+U (U = 1 eV on Np), with Bader's analysis of the density", "program": "our DFT code", "known_error": "In our tests on over 100 crystals, our DFT code's and VASP's mean charges of an element differed by 0.01 e in the median, and by about 0.3 e at most, in perchlorates, where our DFT code's match a calculation with all the electrons."}, "notes": ["Sites are numbered by element in the order of the structure's list, and are given only where an element's atoms differ by 0.05 e or more.", "A Bader charge is not an oxidation state: in a salt it's usually smaller, and in an alloy it also counts how the atoms share the space.", "Our own script averages the atoms' charges, and gives any maximum of the density on a bond between two like atoms of a non-metal or metalloid to those atoms.", "The values leave out spin–orbit coupling.", "The remaining notes are on the crystal's structure and ground state.", "The ground state's moments on neptunium are the spins alone, without the orbital moments that spin–orbit coupling brings. The real moments on neptunium, and their order, may be quite different, or they may vanish.", "r²SCAN+U can choose the wrong magnetic order, or give one to a crystal that really has none."], "caution": "The crystal's structure or ground state is in some doubt; see the notes after the results.", "structure": {"cell": {"a": 11.881, "b": 8.426, "c": 10.548, "beta": 113.6}, "sites": [["In", "4e", 0, 0.4782, 0.25], ["Np", "4a", 0, 0, 0], ["Cl", "4e", 0, 0.0802, 0.25], ["Cl", "8f", 0.0799, 0.2857, 0.9957], ["Cl", "8f", 0.2193, 0.1048, 0.6227]], "relaxed_in": "r²SCAN+U (U = 1 eV on Np)", "starting_structure": "a calculated one from the Alexandria database"}, "values": {"mean_charges_e": {"In": 0.87, "Np": 2.35, "Cl": -0.64}, "charges_of_unlike_sites_e": {"Cl1": -0.68, "Cl2": -0.65, "Cl3": -0.62}, "mean_basin_volumes_Å3": {"In": 32.0, "Np": 18.7, "Cl": 34.7}}, "ground_state": {"method": "r²SCAN+U", "program": "our DFT code", "energy_above_hull_meV_per_atom": 197, "magnetic_order": "ferromagnetic", "kind_of_order_is_decided_in_this_method": false}, "notes_on_the_results": {"notes": ["The basins leave out 7% of the cell, where the density is under 0.001 electrons per bohr³.", "The remaining notes are on the crystal's structure and ground state.", "The magnetic order is undecided, since the lowest states are too close to rank with confidence.", "The gap depends on the order: in r²SCAN+U and on the same k-points, another state, with opposed spins and no net moment, has a gap that is 0.16 eV wider."]}, "run_times": {"this_property": ["Our DFT code, r²SCAN+U single point with Bader charges (14 atoms, 75 k-points, spin-polarised): 50 s on 16 vCPUs (Intel Xeon)."]}}